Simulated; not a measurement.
{"formula": "YBiCu2O2Se2", "space_group": "P4mm", "property": "spin–orbit splittings at the band edges", "method": {"name": "r²SCAN with spin–orbit coupling", "program": "dft", "known_error": "In our tests on 11 semiconductors with no atom heavier than tellurium, r²SCAN's split-off energies were typically 5% under the measured ones (in Carrier and Wei, arXiv:cond-mat/0403409), while its gaps are usually too narrow, and its spin splittings have had only one test against measurement (Sakano et al., arXiv:1205.3005)."}, "notes": ["The bands, and so the gap, were made self-consistent with spin–orbit coupling, with no atom moved.", "Coordinates of k are in the reciprocal axes of the conventional cell.", "The remaining notes are on the crystal's structure and ground state.", "r²SCAN binds monovalent Cu in oxides too weakly against divalent Cu and the metal, by about 0.1 eV for each Cu atom in our test against measurement. So it makes Cu₂O unstable against CuO and Cu, though the real one is stable.", "The ground state's two gaps alone don't show whether spin–orbit coupling has inverted the bands.", "r²SCAN puts Cu's and Ag's filled d levels too high, so such a compound's gap is typically 0.6 to 1.1 eV too narrow, and can close.", "With spin–orbit coupling a gap in r²SCAN is usually too narrow, unless the bands are inverted, so it needn't be nearer the real one than the gap without."], "caution": "Some of these results are doubtful; see the notes after them.", "values": {"r²SCAN_gap_without_the_coupling_eV": 0.81, "r²SCAN_gap_with_the_coupling_eV": 0.56, "valence_top_at": "Z", "conduction_bottom_at": "near k = (0.01, 0.01, 0.5)", "valence_spin_splitting_meV": 0, "valence_spin_splitting_coefficient_α_eV_Å": "under 0.05", "conduction_spin_splitting_meV": 42, "conduction_spin_splitting_coefficient_α_eV_Å": 0.9}, "structure": {"cell": {"a": 3.89, "c": 8.886}, "sites": [["Y", "1a", 0, 0, 0], ["Bi", "1b", 0.5, 0.5, 0.2677], ["Cu", "2c", 0.5, 0, 0.6434], ["O", "2c", 0.5, 0, 0.13], ["Se", "1a", 0, 0, 0.47], ["Se", "1b", 0.5, 0.5, 0.8236]], "relaxed_in": "r²SCAN", "starting_structure": "a calculated one from the Open Quantum Materials Database"}, "ground_state": {"method": "r²SCAN", "program": "dft", "energy_above_hull_meV_per_atom": 60, "magnetic_order": "none"}, "notes_on_the_results": {"notes": ["In so narrow a gap the coupling may have inverted the bands, which this calculation doesn't check.", "r²SCAN's gap with the coupling, 0.56 eV, is well under HSE06's with spin–orbit coupling, 1.08, which can make the spin splittings many times too large.", "Without the coupling, neither edge is a threefold level that lies clear of the other bands, so no split-off energy is given.", "Spins at the valence edge: the band's two branches lie within 1 meV of each other. Near Z they have no splitting that is linear in k, or one with a coefficient under 0.05 eV Å. The fit gives about 0.017, which is too small to be resolved here.", "Spins at the conduction edge: the band's two branches lie 42 meV apart. The edge lies 0.024 Å⁻¹ from Z, where time reversal makes them meet, and 9.0 meV lower than the band there. Near Z they part by 2αk, with a linear coefficient α of 0.90 eV Å across [0 0 1] and next to nothing along it. The spins circle round the point at right angles to k, in Rashba's pattern. Their component along any one axis makes up at most 50% of their squared length, with each direction of k weighted by its splitting squared. Rashba's pattern makes up 100% of the spins' squared length, with the same weights."]}, "run_times": {"this_property": ["r²SCAN+SOC single point with band energies (8 atoms, 100 k-points, with a search for the band edges over many further k-points): 43 s on 16 vCPUs (AMD EPYC)."]}}